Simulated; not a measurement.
{"formula": "TiSn(PO4)2", "space_group": "P2_1/m", "property": "band gap under pressure", "method": {"name": "r²SCAN+rVV10, from cells of slightly less and more volume with the shape and atoms relaxed, at 0 K", "program": "dft", "known_error": "In our tests of r²SCAN on nine mostly stiff crystals without moments, the gap's dE/d ln V was on average 1.0 eV from the measured one and its dE/dP 7 meV per GPa, though a soft crystal's error per GPa can be many times that."}, "notes": ["The slopes leave out spin–orbit coupling, which can change them.", "The remaining notes are on the crystal's structure and ground state.", "The gap in r²SCAN+rVV10 is typically 20 to 30% too narrow, by our tests."], "caution": "Some of these results are doubtful; see the notes after them.", "structure": {"cell": {"a": 4.938, "b": 6.234, "c": 10.35, "beta": 99.55}, "sites": [["Ti", "2e", 0.1577, 0.25, 0.2037], ["Sn", "2e", 0.2803, 0.25, 0.6764], ["P", "2e", 0.7972, 0.25, 0.38], ["P", "2e", 0.8794, 0.25, 0.8985], ["O", "2e", 0.1673, 0.25, 0.8654], ["O", "2e", 0.4865, 0.25, 0.331], ["O", "2e", 0.8607, 0.25, 0.5253], ["O", "2e", 0.901, 0.25, 0.05], ["O", "4f", 0.0642, 0.5674, 0.6899], ["O", "4f", 0.281, 0.5451, 0.1549]], "relaxed_in": "r²SCAN+rVV10", "starting_structure": "a calculated one from the Materials Project"}, "values": {"gap_slope_with_pressure_meV_per_GPa": null, "gap_slope_with_log_volume_eV": null, "least_direct_gap_slope_with_log_volume_eV": null, "hydrostatic_bulk_modulus_GPa": 47.7}, "ground_state": {"method": "r²SCAN+rVV10", "program": "dft", "energy_above_hull_meV_per_atom": 68, "band_gap_eV": 2.17, "band_gap_with_spin_orbit_eV": 2.17, "magnetic_order": "none"}, "notes_on_the_results": {"notes": ["With 2% less and more volume (steps of 0.02 in ln V), and the shape and atoms relaxed, the pressure changes by +1.01 and −0.90 GPa, which is a bulk modulus of 47.7 GPa. Each 1% of volume changes a by 0.43%, b by 0.15% and c by 0.51%, and the angles too.", "The r²SCAN+rVV10 gap changes by −54 meV when squeezed and by +39 meV when stretched. Those make no single slope. The squeezed side alone gives a dE/d ln V of 2.72 eV and the stretched side 1.93, and neither counts as a result.", "The least direct gap changes by −56 meV when squeezed and by +45 meV when stretched. Those make no single slope. The squeezed side alone gives a dE/d ln V of 2.82 eV and the stretched side 2.25, and neither counts as a result.", "The remaining notes are on the crystal's structure and ground state.", "The crystal's relaxation moved far from the starting structure.", "The crystal's strongest bonds, judged by their lengths, formed layers before its relaxation, and now form a three-dimensional network."]}, "run_times": {"this_property": ["r²SCAN+rVV10 relaxation in a fixed cell, 9 runs (24 atoms, 120 k-points): from 20 s (4 steps) to 70 s (8 steps) on 16 vCPUs (Intel Xeon), summing to 6.2 min.", "r²SCAN+rVV10 single point with band energies, 3 runs (24 atoms, 30 k-points): from 12 s (bands at 49 k-points) to 17 s (bands at 59 k-points) on 16 vCPUs (Intel Xeon), summing to 43 s.", "Together these used 1.8 vCPU-hours."]}}